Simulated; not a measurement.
{"formula": "La2Mg4RuAg", "space_group": "Amm2", "property": "electric field gradients and quadrupole couplings", "method": {"name": "r²SCAN", "program": "dft", "known_error": "In our tests on 74 crystals, 83 quadrupole couplings of various elements lay typically 10% from the measured ones, and within 25% four times in five, though small ones can be far off."}, "notes": ["The gradients are for atoms at rest. Vzz is the tensor's principal value of largest size. A coupling is the size of eQVzz/h, for the isotope's tabulated quadrupole moment Q (Stone, IAEA, INDC(NDS)-0833, 2021). A site's number counts its element's sites in the structure's order."], "caution": "Some of these results are doubtful; see the notes after them.", "structure": {"cell": {"a": 8.094, "b": 4.603, "c": 10.481}, "sites": [["La", "2a", 0, 0, 0], ["La", "2b", 0.5, 0, 0.1015], ["Mg", "4c", 0.1895, 0, 0.6965], ["Mg", "4c", 0.2926, 0, 0.3832], ["Ru", "2a", 0, 0, 0.2259], ["Ag", "2b", 0.5, 0, 0.8148]], "relaxed_in": "r²SCAN", "starting_structure": "a calculated one from the Open Quantum Materials Database"}, "values": {"sites": {"La1": {"Vzz_1e21_V_per_m2": 14.8, "asymmetry": 0.51, "Vzz_axis": "along c (towards a neighbouring Ru)", "isotope": "139La", "quadrupole_coupling_size_MHz": 73.8, "highest_NQR_line_MHz": 15.4}, "La2": {"Vzz_1e21_V_per_m2": -4.76, "asymmetry": 0.43, "Vzz_axis": "along b", "isotope": "139La", "quadrupole_coupling_size_MHz": 23.7, "highest_NQR_line_MHz": 4.98}, "Mg1": {"Vzz_1e21_V_per_m2": 1.15, "asymmetry": 0.39, "isotope": "25Mg", "quadrupole_coupling_size_MHz": 5.51, "highest_NQR_line_MHz": 1.61}, "Mg2": {"Vzz_1e21_V_per_m2": -1.03, "asymmetry": 0.16, "isotope": "25Mg", "quadrupole_coupling_size_MHz": 4.96, "highest_NQR_line_MHz": 1.48}, "Ru": {"Vzz_1e21_V_per_m2": 13.3, "asymmetry": 0.55, "isotope": "101Ru", "quadrupole_coupling_size_MHz": 148, "highest_NQR_line_MHz": 42.2}, "Ag": {"Vzz_1e21_V_per_m2": 10.6, "asymmetry": 0.02}}}, "ground_state": {"method": "r²SCAN", "program": "dft", "energy_above_hull_meV_per_atom": 9, "magnetic_order": "none"}, "notes_on_the_results": {"notes": ["At Mg1, Mg2, Ru and Ag, a coarser mesh of k-points may change the gradient by up to a quarter, or by 0.04 × 10²¹ V/m² where it is small."]}, "run_times": {"this_property": ["r²SCAN single point with electric field gradients, 2 runs (8 atoms): 21 s (960 k-points) and 34 s (1,920 k-points) on 16 vCPUs (AMD EPYC)."]}}